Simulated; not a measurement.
{"formula": "C12H13N3O6", "space_group": "P2_1", "property": "Bader charges", "method": {"name": "r²SCAN+rVV10, with Bader's analysis of the density", "program": "our DFT code", "known_error": "In our tests on over 100 crystals, our DFT code's and VASP's mean charges of an element differed by 0.01 e in the median, and by about 0.3 e at most, in perchlorates, where our DFT code's match a calculation with all the electrons."}, "notes": ["Sites are numbered by element in the order of the structure's list, and are given only where an element's atoms differ by 0.05 e or more.", "A Bader charge is not an oxidation state: in a salt it's usually smaller, and in an alloy it also counts how the atoms share the space.", "Our own script averages the atoms' charges, and gives any maximum of the density on a bond between two like atoms of a non-metal or metalloid to those atoms.", "The remaining notes are on the crystal's structure and ground state.", "In a crystal of molecules, the gap in r²SCAN+rVV10 was typically 35 to 45% narrower than by G₀W₀ in our tests."], "values": {"mean_charges_e": {"C": 0.35, "H": 0.21, "O": -0.95, "N": -0.41}, "charges_of_unlike_sites_e": {"C1": 0.02, "C2": 0.52, "C3": 0.42, "C4": 0.01, "C5": 0.0, "C6": 0.55, "C7": 0.27, "C8": 0.56, "C9": 0.45, "C10": -0.01, "C11": 0.85, "C12": 0.55, "H1": 0.06, "H2": 0.04, "H3": 0.1, "H4": 0.06, "H5": 0.62, "H6": 0.63, "H7": 0.08, "H8": 0.09, "H9": 0.12, "H10": 0.14, "H11": 0.05, "H12": 0.64, "H13": 0.09, "O1": -1.19, "O2": -1.18, "O3": -1.1, "O4": -1.2, "O5": -0.5, "O6": -0.5, "N1": -0.7, "N2": -0.88, "N3": 0.33}, "mean_basin_volumes_Å3": {"C": 8.8, "H": 5.0, "O": 15.2, "N": 10.5}}, "structure": {"cell": {"a": 5.747, "b": 9.865, "c": 10.803, "beta": 103.01}, "sites": [["C", "2a", 0.0408, 0, 0.0207], ["C", "2a", 0.0406, 0.7427, 0.6681], ["C", "2a", 0.0816, 0.6562, 0.1953], ["C", "2a", 0.1465, 0.1744, 0.8858], ["C", "2a", 0.1789, 0.4817, 0.0653], ["C", "2a", 0.1747, 0.931, 0.5349], ["C", "2a", 0.2011, 0.0957, 0.9969], ["C", "2a", 0.2555, 0.2766, 0.8262], ["C", "2a", 0.2316, 0.797, 0.6053], ["C", "2a", 0.2457, 0.5599, 0.1739], ["C", "2a", 0.295, 0.772, 0.397], ["C", "2a", 0.3233, 0.9215, 0.4335], ["H", "2a", -0.0136, 0.9334, 0.4852], ["H", "2a", 0.0245, 0.8118, 0.7454], ["H", "2a", 0.0857, 0.9417, 0.1076], ["H", "2a", 0.0958, 0.6437, 0.71], ["H", "2a", 0.1883, 0.1217, 0.5644], ["H", "2a", 0.2541, 0.3132, 0.4454], ["H", "2a", 0.2591, 0.9878, 0.3525], ["H", "2a", 0.3015, 0.4058, 0.0452], ["H", "2a", 0.4303, 0.321, 0.8557], ["H", "2a", 0.4178, 0.5464, 0.2394], ["H", "2a", 0.4009, 0.8054, 0.6763], ["H", "2a", 0.3928, 0.541, 0.524], ["H", "2a", 0.4535, 0.7315, 0.3702], ["O", "2a", 0.1819, 0.2247, 0.4194], ["O", "2a", 0.2327, 0.0416, 0.6181], ["O", "2a", 0.2614, 0.7021, 0.5076], ["O", "2a", 0.4325, 0.4459, 0.5129], ["O", "2a", 0.4668, 0.0483, 0.1864], ["O", "2a", 0.4491, 0.7119, 0.9302], ["N", "2a", 0.1083, 0.3197, 0.7214], ["N", "2a", 0.096, 0.7484, 0.2911], ["N", "2a", 0.4207, 0.1194, 0.0904]], "relaxed_in": "r²SCAN+rVV10", "starting_structure": "a measured one from the Crystallography Open Database"}, "ground_state": {"method": "r²SCAN+rVV10", "program": "our DFT code", "energy_above_hull_meV_per_atom": 354, "magnetic_order": "none"}, "notes_on_the_results": {"notes": ["The remaining notes are on the crystal's structure and ground state.", "Its volume ends 7% smaller than in the measured structure from which it began. The calculation leaves out thermal and zero-point expansion."]}, "run_times": {"this_property": ["Our DFT code, r²SCAN+rVV10 single point with Bader charges (68 atoms, 72 k-points): 34 s on 16 vCPUs (AMD EPYC)."]}}